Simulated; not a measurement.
{"formula": "Rh17Ge22", "space_group": "I-42d", "property": "orbital make-up of the electronic states", "method": {"name": "r²SCAN, with Löwdin's projections of the states", "program": "our DFT code", "known_error": "In our tests on 61 crystals, our DFT code and VASP agreed within 0.05 eV on a centre and 1 point on a share nine times in ten, but another choice of orbitals often changes a share by 10 to 60% of itself, and typically moves a centre by 0.1 eV, or by 0.3 for an early metal's d and 0.7 for a metal's p."}, "notes": ["Our DFT code projects the states on free atoms' orbitals, made orthogonal by Löwdin's method, and our own script averages over energy, so counts and shares are approximate.", "A shell's centre is the mean energy of the middle 80% of its filled states, over all its element's atoms, and its marks are the means around their 10% and 90% points. Its count includes its share of the bonds, so a formally empty shell has one too.", "Energies are from the Fermi level, and states are counted down to −12 eV, or −17 for Ge 4s and Ge 4p. A shell may have gaps between its marks, so its centre is a mean and needn't be a level. Weight in a distant band can pull a mark far out, and the centre too.", "Densities of states are of both spins, and are converged to about 5%, except beside narrow peaks and in dips. Those at the Fermi level are averaged over about 0.1 eV, so beside a steep edge they take in its tail.", "The rest of the states lies in shells that aren't named, such as most elements' outer s, or in no orbital, as between the atoms. Most metals' empty p shells aren't projected on, so their neighbours' counts and shares take in part of that weight."], "structure": {"cell": {"a": 5.626, "c": 78.716}, "sites": [["Rh", "4a", 0, 0, 0], ["Rh", "8c", 0, 0, 0.0574], ["Rh", "8c", 0, 0, 0.12], ["Rh", "8c", 0, 0, 0.174], ["Rh", "8c", 0, 0, 0.2373], ["Rh", "8c", 0, 0, 0.2932], ["Rh", "8c", 0, 0, 0.3524], ["Rh", "8c", 0, 0, 0.4136], ["Rh", "8c", 0, 0, 0.4683], ["Ge", "8d", 0.3515, 0.25, 0.125], ["Ge", "16e", 0.1495, 0.7253, 0.922], ["Ge", "16e", 0.1527, 0.2111, 0.0322], ["Ge", "16e", 0.157, 0.7014, 0.5129], ["Ge", "16e", 0.1631, 0.1925, 0.4423], ["Ge", "16e", 0.1721, 0.6822, 0.1026]], "relaxed_in": "r²SCAN", "starting_structure": "a calculated one from the Materials Project"}, "values": {"filled_shells": {"Rh 4d": {"electrons_per_atom": 8.4, "centre_eV": -3.54, "lower_mark_eV": -6.0, "upper_mark_eV": -1.8}, "Ge 4s": {"electrons_per_atom": 1.5, "centre_eV": -9.25, "lower_mark_eV": -11.5, "upper_mark_eV": -3.9}, "Ge 4p": {"electrons_per_atom": 2.5, "centre_eV": -4.15, "lower_mark_eV": -8.0, "upper_mark_eV": -1.4}}, "states_at_the_fermi_level_per_eV_per_atom": 0.39, "mean_states_per_eV_per_atom_in_ranges_from_the_fermi_level": {"−1.5 to 0 eV": 0.26, "−0.3 to 0 eV": 0.25, "0 to 0.3 eV": 0.41, "0 to 1.5 eV": 0.46}, "shares_at_the_fermi_level_percent": {"Rh 4d": 57, "Ge 4p": 26, "Ge 4s": 13, "the rest": 3}, "states_at_the_fermi_level_per_eV_per_atom_of_its_element": {"Rh 4d": 0.51, "Ge 4s": 0.093, "Ge 4p": 0.18}}, "ground_state": {"method": "r²SCAN", "program": "our DFT code", "energy_above_hull_meV_per_atom": 14, "magnetic_order": "none"}, "notes_on_the_results": {"notes": ["Within 1.5 eV of the Fermi level the density of states, per eV and atom and averaged over about 0.1 eV, is highest (0.64) at the lower end of that range. Within 1.5 eV of the Fermi level it is lowest (0.038) at −0.50 eV."]}, "run_times": {"this_property": ["Our DFT code, r²SCAN single point with density of states (78 atoms, 7×7×7 k-mesh, 12×12×12 k-mesh for the density of states): 3.2 h on 16 vCPUs (Intel Xeon)."]}}